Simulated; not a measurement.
{"formula": "Rh2SnBi", "space_group": "P-6m2", "property": "Mössbauer parameters", "of": {"nucleus": "119Sn"}, "method": {"name": "r²SCAN", "program": "dft", "known_error": "In our tests its isomer shifts missed 27 measured ones by 0.12 mm/s on average, and its splittings were typically a quarter off, and too large for tin(II)."}, "notes": ["The parameters are for atoms at rest. Velocities are for the γ ray of 23.87 keV. The splitting has the sign of eQVzz, for the excited level's tabulated quadrupole moment Q of −132 mb (Stone, IAEA, INDC(NDS)-0833, 2021).", "The isomer shift is against CaSnO₃ or SnO₂, from the density at the nucleus by a straight line that is fitted to the measured shifts of 27 sites. How well it ranks similar crystals hasn't been tested.", "Spin–orbit coupling is left out, which can move the gradients at and beside Sn and Bi. In our tests it moved some heavy elements' by next to nothing, and Bi's in Bi₂Se₃ by over half."], "values": {"sites": {"Sn": {"isomer_shift_mm_per_s": 1.78, "quadrupole_splitting_mm_per_s": -0.74, "Vzz_1e21_V_per_m2": 8.87, "asymmetry": 0, "Vzz_axis": "along c"}}}, "structure": {"cell": {"a": 4.036, "c": 5.676}, "sites": [["Rh", "2g", 0, 0, 0.2446], ["Sn", "1c", "1/3", "2/3", 0], ["Bi", "1f", "2/3", "1/3", 0.5]], "relaxed_in": "r²SCAN", "starting_structure": "a calculated one, made by putting other elements into a structure from the Materials Project or the Crystallography Open Database and relaxing it with the learned potential PET-OMat"}, "ground_state": {"method": "r²SCAN", "program": "dft", "energy_above_hull_meV_per_atom": 17, "magnetic_order": "none"}, "notes_on_the_results": {"notes": ["By Löwdin's projections, Sn's valence shell holds 1.44 s and 2.51 p electrons, of which the p orbital along the axis of Vzz holds 0.79 electrons, and the two across it 0.86 each on average. These counts move charge from anions to cations, so they compare only between sites with like neighbours, and to about 0.03 electron. In our tests an imbalance of under 0.2 electron followed the gradient poorly. In a few test crystals an s electron was worth about +3.6 mm/s of shift, and a p electron −0.4.", "The remaining notes are on the crystal's structure and ground state.", "The crystal lies 17 meV per atom above another structure of this formula, one from OQMD in space group P2_1/c."]}, "run_times": {"this_property": ["r²SCAN single point with electric field gradients (4 atoms, 15,680 k-points): 21 s on 16 vCPUs (AMD EPYC).", "r²SCAN single point with electric field gradients (4 atoms, 6,000 k-points): 35 s on 4 vCPUs (AMD EPYC).", "r²SCAN single point (4 atoms, 3,468 k-points): 28 s on 4 vCPUs (AMD EPYC).", "Together these used 9.8 vCPU-minutes."]}}